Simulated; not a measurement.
{"formula": "CsErZnTe3", "space_group": "Cmcm", "property": "relaxed structure and ground state", "method": {"name": "HSEsol", "program": "our DFT code", "in_general": "The crystal is relaxed with density functional theory in our DFT code, a plane-wave PAW code, using HSEsol, a hybrid of PBEsol with a quarter of exact exchange at short range, with spin. DFT starts from a learned potential's guess (PET-MAD or PET-OMat) where that lies near the starting structure, and from the starting structure too where the guess goes far. A few collinear magnetic orders are tried wherever a moment survives, and the relaxation keeps the starting symmetry unless such an order lowers it. All this is at 0 K, for perfectly ordered crystals, without zero-point energy, spin–orbit coupling, a Hubbard U or long-range dispersion forces. Here r²SCAN relaxes each crystal first and searches its magnetic orders. HSEsol then relaxes it again on a coarser k-mesh, and its energy is corrected to the usual mesh by the change that r²SCAN shows between the two. In HSE06, where we tested it, that leaves an error of about 2 meV per atom in an insulator, and up to 20 in a metal. Where both functionals give a crystal no moments and a gap of over 0.15 eV, and r²SCAN shows that the coarser mesh displaces its structure, that is corrected in the same way.", "caveats": ["Holding 4f in the core can leave false steps in formation energy against La and Lu, which keep it in the valence. We haven't measured them in HSEsol. A frozen 4f shell overstates the lanthanides' contraction. In our r²SCAN tests against measured cells, insulators' volumes were typically 2% too large with Pr or Nd and 1 to 2% too small with Dy to Tm, against 0.5% too large with Y, La or Lu.", "Spin–orbit coupling, which is left out, may narrow this gap. In our tests on 257 tellurides, pooled over methods from PBE and r²SCAN to hybrids and G₀W₀, it took 0.2 eV off the gap in the median, and up to 0.6.", "HSEsol keeps HSE06's screening length, which HSE06's authors chose partly by its agreement with 13 solids' measured band gaps, and this crystal may have been among them.", "Our PAW files hold the 4f electrons of Er in the core, as those of a trivalent ion, so its 4f moments and levels are left out unless a method treats that shell by name."]}, "notes": ["Er is calculated as trivalent, with its 4f electrons held in the core, so their moment and levels are left out. Its PAW file is pslibrary's, regenerated by Quantum ESPRESSO 7.5's atomic code with an added f projector that was set by agreement with VASP.", "Holding 4f in the core can leave false steps in formation energy against La and Lu, which keep it in the valence. We haven't measured them in HSEsol. A frozen 4f shell overstates the lanthanides' contraction. In our r²SCAN tests against measured cells, insulators' volumes were typically 2% too large with Pr or Nd and 1 to 2% too small with Dy to Tm, against 0.5% too large with Y, La or Lu."], "values": {"volume_Å3_per_atom": 34.89, "density_g_per_cm3": 5.94, "band_gap_eV": 2.01, "least_direct_gap_eV": 2.03, "magnetic_order_without_4f_moments": "none"}, "structure": {"cell": {"a": 4.339, "b": 16.83, "c": 11.465}, "sites": [["Cs", "4c", 0, 0.2532, 0.25], ["Er", "4a", 0, 0, 0], ["Zn", "4c", 0, 0.5366, 0.25], ["Te", "4c", 0, 0.9398, 0.25], ["Te", "8f", 0, 0.3803, 0.5567]], "relaxed_in": "HSEsol", "starting_structure": "a measured one from the Crystallography Open Database", "before_relaxation": {"space_group": "Cmcm", "cell": {"a": 4.36, "b": 16.706, "c": 11.534}, "sites": [["Cs", "4c", 0, 0.2552, 0.25], ["Er", "4a", 0, 0, 0], ["Zn", "4c", 0, 0.5398, 0.25], ["Te", "4c", 0, 0.9412, 0.25], ["Te", "8f", 0, 0.3779, 0.5552]]}}, "measured": ["Measured at 153 K: a = 4.360 Å, b = 16.706 Å and c = 11.534 Å (Yao et al., Inorganic Chemistry, 2004; COD 4312036). The relaxed volume is 0.3% smaller. In the measured cell, the relaxed fractional coordinates put every atom within 0.06 Å of its measured place."], "notes_on_the_results": {"notes": ["Relaxed CsErZnTe₃: space group Cmcm, 12 atoms in the primitive cell, 34.89 Å³ per atom, 5.94 g/cm³", "Neighbours: Cs has 8 Te (2 at 3.82, 4 at 3.83 and 2 at 4.12 Å). Er has 6 Te (4 at 3.03 and 2 at 3.04 Å) [ErTe₆ octahedron]. Zn has 4 Te (2 at 2.62 and 2 at 2.71 Å) [ZnTe₄ tetrahedron, angles 106 to 115°]. Te1 has 2 Zn at 2.71 Å (106° apart), 2 Er at 3.04 Å and 2 Cs at 3.82 Å. Te2 has 1 Zn at 2.62 Å, 2 Er at 3.03 Å and 3 Cs (2 at 3.83 and 1 at 4.12 Å). The shortest Er–Zn distance is 3.65 Å.", "Formation energy: −1.278 eV per atom, from bcc Cs (space group Im-3m), hcp Er (space group P6_3/mmc), hcp Zn (space group P6_3/mmc) and trigonal Te (space group P3_121).", "Magnetism: no moments. Er's 4f moment is left out, since its 4f electrons are held in the core.", "r²SCAN had relaxed the crystal to 36.36 Å³ per atom.", "Band gap (HSEsol): 2.01 eV, indirect, from Γ to the zone-boundary point k = (0, 1, 0). The least direct gap is 2.03 eV, at Γ. Spin–orbit coupling, which is left out, may narrow this gap. In our tests on 257 tellurides, pooled over methods from PBE and r²SCAN to hybrids and G₀W₀, it took 0.2 eV off the gap in the median, and up to 0.6. On this structure r²SCAN's gap is 1.74 eV, and direct. Here k is in the reciprocal axes of the conventional cell."]}, "run_times": {"this_calculation": ["Our DFT code, r²SCAN single point, 3 runs (12 atoms): from 10 s (20 k-points) to 24 s (24 k-points, spin-polarised) on 4 vCPUs (AMD EPYC), summing to 52 s.", "Our DFT code, r²SCAN relaxation (12 atoms, 24 k-points, 6 steps): 29 s on 4 vCPUs (AMD EPYC).", "Our DFT code, r²SCAN relaxation (12 atoms, 120 k-points, 3 steps): 27 s on 16 vCPUs (AMD EPYC).", "Our DFT code, HSEsol relaxation (12 atoms, 20 k-points, 7 steps): 8.2 min on 16 vCPUs (AMD EPYC).", "Our DFT code, r²SCAN single point with band energies (12 atoms, 24 k-points, bands at 48 k-points): 7 s on 16 vCPUs (AMD EPYC).", "Our DFT code, r²SCAN single point with band energies (12 atoms, 24 k-points, bands at 8 k-points): 12 s on 4 vCPUs (AMD EPYC).", "Our DFT code, HSEsol single point with band energies (12 atoms, 24 k-points, bands at 1 k-point): 1.8 min on 16 vCPUs (AMD EPYC).", "Together these used 2.9 vCPU-hours."]}}